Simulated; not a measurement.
{"formula": "Y2Rh5P2", "space_group": "P4/mmm", "property": "relaxed structure and formation energy", "method": {"name": "r²SCAN", "program": "dft", "known_error": "On compounds other than oxides and halides in our tests, it missed measured formation enthalpies by 0.06 eV per atom and volumes by 1.6% on average. Its competing phases and elements may have used any of our builds. Put on one zero, their energies agreed within 0.13 meV per atom in nine of ten, but about one magnetic run in fifty ended in another state."}, "notes": ["A learned potential took the relaxation's first steps, and DFT finished it. No distortion of lower symmetry was looked for, except any that an order of spins or orbitals brings, so the crystal may be unstable against one.", "The hull is built from a list of measured and predicted phases of these elements, in the same method. Most of those were relaxed by a learned potential and then loosely by DFT, which in a few left the potential's cell as it was.", "In our tests the cohesive energies of 22 transition metals missed by 0.4 eV per atom on average, and a compound carries its elements' errors in proportion.", "The states at the Fermi level are averaged over about 0.1 eV.", "A label such as Y1 counts that element's sites, in the structure's order.", "The formation energy is relative to hcp Y (ferromagnetic in r²SCAN, unlike the real metal; the moments lower that metal by about 40 meV per Y atom), fcc Rh and black P (measured enthalpies usually start from red P or else from white P, which lies higher).", "Our list of phases has no other structure of this formula, so none was compared."], "structure": {"cell": {"a": 4.075, "c": 8.69}, "sites": [["Y", "1a", 0, 0, 0], ["Y", "1b", 0, 0, 0.5], ["Rh", "1c", 0.5, 0.5, 0], ["Rh", "4i", 0, 0.5, 0.2423], ["P", "2h", 0.5, 0.5, 0.3592]], "relaxed_in": "r²SCAN", "before_relaxation": {"source": "a calculated one from the Alexandria database", "space_group": "P4/mmm", "cell": {"a": 4.118, "c": 8.703}, "sites": [["Y", "1a", 0, 0, 0], ["Y", "1b", 0, 0, 0.5], ["Rh", "1c", 0.5, 0.5, 0], ["Rh", "4i", 0, 0.5, 0.2435], ["P", "2h", 0.5, 0.5, 0.3603]]}}, "values": {"formation_energy_eV_per_atom": -1.07, "energy_above_hull_meV_per_atom": 12, "cohesive_energy_eV_per_atom": 5.76, "band_gap_eV": 0.0, "states_at_fermi_level_per_eV_per_atom": 0.36, "unenhanced_sommerfeld_coefficient_mJ_per_K2_per_mol_of_atoms": 0.85, "density_g_per_cm3": 8.68, "volume_Å3_per_atom": 16.03, "magnetic_order": "none", "dimensions_of_bonding": 3, "is_polar": false, "nearest_neighbours_Å": {"Rh–P": 2.28, "Y–Rh": 2.88}, "neighbours": {"Y1": "12 Rh (4 at 2.88 and 8 at 2.93 Å) [cuboctahedron]", "Y2": "8 Rh at 3.03 Å and 8 P at 3.13 Å", "Rh1": "4 Y at 2.88 Å, 8 Rh at 2.93 Å and 2 P at 3.12 Å", "Rh2": "2 P at 2.28 Å (127° apart), 6 Rh (4 at 2.88 and 2 at 2.93 Å) and 4 Y (2 at 2.93 and 2 at 3.03 Å)", "P": "5 Rh (4 at 2.28 and 1 at 3.12 Å), 1 P at 2.45 Å and 4 Y at 3.13 Å"}, "lowest_mixture_of_other_formulas": [{"formula": "Y3Rh7P2", "space_group": "Cmmm", "share_of_atoms": 0.622, "formation_energy_eV_per_atom": -1.035, "structure_is_by_analogy": true}, {"formula": "Y6Rh20P13", "space_group": "P-3", "share_of_atoms": 0.289, "formation_energy_eV_per_atom": -1.153, "structure_is_by_analogy": true}, {"formula": "YRh2P", "space_group": "Cmcm", "share_of_atoms": 0.089, "formation_energy_eV_per_atom": -1.176, "structure_is_by_analogy": true}], "energy_above_that_mixture_meV_per_atom": 12}, "notes_on_the_results": {"notes": ["Through its 8 P, Y2 shares faces with 4 Y, and edges with 4 Y. That count leaves out Rh.", "The relaxed crystal is itself among the listed phases, one from Alexandria.", "No lower state came from starting with parallel or opposed spins."]}, "run_times": {"relaxation_and_ground_state": ["The learned potential PET-MAD, first guess at the structure, which DFT may not use (9 atoms): 15 s on 4 vCPUs (AMD EPYC).", "r²SCAN single point, 10 runs: from 8 s (9 atoms, 216 k-points, light settings) to 28 s (18 atoms, 128 k-points, spin-polarised, light settings) on 4 vCPUs (AMD EPYC), summing to 2.6 min.", "r²SCAN single point (18 atoms, 128 k-points, spin-polarised, light settings): 15 s on 16 vCPUs (AMD EPYC).", "r²SCAN relaxation (9 atoms, 294 k-points, 5 steps): 21 s on 4 vCPUs (AMD EPYC).", "r²SCAN single point with band energies (9 atoms, 294 k-points, bands at 160 k-points): 8 s on 16 vCPUs (AMD EPYC).", "Together these used 19 vCPU-minutes."]}}